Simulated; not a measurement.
{"title": "A matched pair for the selective deposition of Ru: RuO₄, with no inhibitor, on Pt(111) and on SiO₂", "precursor": "RuO₄ [ruthenium tetroxide]", "co-reactant": "H₂ [hydrogen]", "series": ["Selective deposition: RuO₄ [ruthenium tetroxide], with no inhibitor, on two surfaces. The first is each member in turn, and the second is amorphous SiO₂ with 4.1 OH per nm²", "Selective deposition: each precursor, with no inhibitor, on two surfaces. The first is bare Pt(111), and the second is amorphous SiO₂ with 4.1 OH per nm²"], "method": "Plane-wave PAW DFT, on periodic slabs. Learned potentials quenched any glass and proposed the poses and paths, and r²SCAN+rVV10 refined the lowest, so it gives the structures, bond lengths and charges. The other functionals' energies are single points on those structures, with hybrids only where the slab has a gap. A lower pose or path may exist, and only a few sorts of first reaction were searched.", "known_errors": "Such calculations failed our test of whether they predict a measured selectivity. A kinetic rule, which we fixed beforehand, turned their energies into a call of growth on one surface, on the other, or with no selectivity. It was right for 22 of 50 published cases (44%), where always saying “no selectivity” is right for 25. Of the 25 selective cases it got 6 and had 3 backwards, and it called 9 of the other 25 selective. Where all the functionals agreed it was right for 19 of 38. On 24 further cases it got 11, as does that same guess. This tests the slabs, the energies and that rule together, and says nothing of any one energy's accuracy. The simpler comparisons of rates that are given here weren't tested themselves, and neither they nor the methods' agreement should be read as a forecast of whether or where a film grows. Each surface is one small, ideal patch, which is taken to stay as it is. A rate is that of the most reactive site that was found, however scarce, so a face with few such sites can seem as reactive as one with many. Steps, grain boundaries, dirt, later reactions, the precursor's decomposition in the gas and the growth of nuclei are left out, so a ratio of first steps' rates isn't a film's selectivity. This method's transition states missed our check against measurements: r²SCAN+rVV10 put 18 of 19, mostly of small molecules on silicon and metals, lower against the gas than experiments do, and was off by 0.38 eV on average (76% of their mean size, or 3.7 decades in a rate at 250 °C), and rev-vdW-DF2 by 0.30 eV (59%). A second check judged r²SCAN+rVV10's mean errors by pass marks that we fixed beforehand. Its measurements are mostly of small molecules, and its desorptions mostly of weakly bound ones, near 200 K. The 55 free-energy barriers to desorption from metals were 22% off, mostly too high, which passes, but is no better than guessing one value for all (rev-vdW-DF2 was 30% off, mostly too low, and misses). Without Au and Ag r²SCAN+rVV10's error is 32%, which would miss. The 31 on bare oxides and graphite were 18% off, which passes (rev-vdW-DF2 was 29% off, and misses). The 20 prefactors of desorption were 1.5 decades off, mostly too high, which only just passes, but is no better than guessing one value for all. The 16 free-energy barriers to a first reaction on metals were 26% off, mostly too low, which misses (rev-vdW-DF2 was 26% off, mostly too low, and misses). The 14 free-energy barriers to a layer's decomposition on metals were 51% off, mostly too high, which misses, and is no better than guessing one value for all (rev-vdW-DF2 was 50% off, and misses). The worst was four times too high, in a perfect layer that left its fragments no free site, and 3 more layers gave no value. The 10 chances that a precursor reacts at a collision were 4.2 decades off, too high in 8, which misses, and is no better than guessing one value for all (rev-vdW-DF2 was 4.0 decades off, too high in 8, and misses). About half of those references are our estimates from the dose that saturates a face, whereas the calculation is for its best site. The 12 chances that H₂ or CH₄ reacts at a collision with a metal were 1.6 decades off, too high in 12, which passes (rev-vdW-DF2 was 1.0 decades off, too high in 10, and passes). The 43 full layers' densities were 27% off, which misses. On metals the outcome was right for 42 of 43 molecules that react on heating, and 18 of 27 that leave whole, which misses. Another 5 of its slowest cases hadn't ended. No rate was checked for a precursor of Mo, Ru or Hf, on a native oxide, or for any precursor on a layer. The SiO₂ slab isn't in its lowest form. The values here count from the slab as it was prepared, unless they say otherwise.", "definitions": "Energies are electronic ones, in eV, with no zero-point term. A binding energy, a top and a reaction energy count from the surface and the molecule apart, and are negative where they lie lower. A reaction's top is its highest saddle, or what stands in for one, and its products may lie higher still. Its barrier is that top above the whole molecule's bound state, as it's given. No barrier was searched between that state and the gas or a path's start, so the desorption barrier is taken as the binding's size. A reaction's values are those of the site where its path was followed, and its product may lie lower at another. A table of the fastest reaction's rates takes each method's own fastest at each temperature. A star marks what is bound to the surface, and ·H a molecule or ligand that has taken up a hydrogen.", "rates": {"about": "Rates are by transition-state theory, from each named method's energies on r²SCAN+rVV10's structures, with a value for each temperature. The spread is the range of the methods' logarithms. rev-vdW-DF2 and optB88-vdW are close kin, so their agreement shows little. Gases are ideal, with their translation, rigid rotation, symmetry number and spin. Calculated vibrations are r²SCAN+rVV10's harmonic ones, of the whole molecule and of the surface's light atoms that it engages. A small imaginary one counts as real, and any under 50 cm⁻¹ is raised to that. Estimated vibrations come from a rule of ours, which turns a gas's rigid motions into soft vibrations and is fitted to calculated ones, so their prefactors are only typical ones. On 919 calculated states, most of them outside that fit, it misses the free energy's thermal part by 12% on average (about 13-fold in a rate at 280 °C), and by far more with bulky ligands, so it's shifted to match a like calculated state where there is one. Every site is taken to cover 0.2 nm², to match the calculated one, to ignore its neighbours and to trap each molecule that strikes it while it's empty. Desorption follows from that by detailed balance. “At once” marks a constant over kT/h, about 10¹³ s⁻¹, where this theory fails and no spread is given. A reaction's rate is how fast an unreacted site is converted for good, if that were its only reaction. A product can fall back until its by-product leaves, or until a further step uses it up, which is assumed to take a second. Only the time that a site spends unreacted is counted, so a rate can exceed that step's. A reaction with no barrier, whose product lies below the bound molecule, is taken straight from the gas, with no wait as that molecule, so its rate is an upper limit. An H atom that splits off an arriving molecule on a metal is assumed not to return. The rate includes the wait for a molecule, so it can't exceed the collisions, and methods that all reach that limit may still differ on the barrier. Tunnelling, other conformers and a weakly bound molecule's free gliding are left out, so the spread isn't the whole error. These are single steps on an ideal face, and not rates of growth.", "celsius": [150, 250, 350], "pressures_Pa": {"precursor": 10, "co-reactant": 100}}, "surfaces": {"Pt(111)": {"is": "bare Pt(111)", "work_function_eV": {"r²SCAN+rVV10": 5.82}}, "SiO₂": {"is": "amorphous SiO₂ with 4.1 OH per nm²", "note": "This is one patch of 1.5 nm² of one glass, whose sites differ from each other and from other patches'. It has strained small rings, and hollows about 5 Å deep.", "slab's_band_edges_from_the_vacuum_eV": {"r²SCAN+rVV10": {"highest_filled": -8.15, "lowest_empty": -1.93}, "HSE06-D3(BJ)": {"highest_filled": -9.09, "lowest_empty": -1.75}}}}, "precursor_on_the_clean_surfaces": {"Pt(111)": {"cell": "1.07 nm², 64 atoms before the gas, 3×3 k-points and 570 eV", "doubts": ["Some of these results are doubtful; see the notes after them."], "whole_molecule": {"held_by": "3 bonds between its O and the face's Pt", "shortest_distances_Å": {"its O to the face's Pt": 2.02}, "its_most_stretched_bond": "Ru–O, by 6%", "bader_charge_of_the_bound_molecule_e": -0.8, "binding_energy_eV": {"r²SCAN+rVV10": -2.36, "rev-vdW-DF2": -1.77, "optB88-vdW": -1.82, "spread": "0.59 eV (25%)"}, "vibrations": "calculated", "desorption": {"log10_prefactor_per_second_at_250_C": 16.4, "log10_rate_constant_per_second": {"r²SCAN+rVV10": [-10.8, -5.6, -2.1], "rev-vdW-DF2": [-3.7, 0.1, 2.7], "optB88-vdW": [-4.3, -0.4, 2.3], "spread": [7.1, 5.7, 4.8]}}}, "fastest_reaction_by_r²SCAN+rVV10_at_250_C": {"equation": "RuO₄ → RuO₃* + O*", "doubts": ["Some of these results are doubtful; see the notes after them."], "sort": "scission of its Ru–O bond", "lengths_at_its_top_Å": {"Ru–O, parting": 2.07}, "bader_charge_of_the_gas's_atoms_at_its_end_e": -1.17, "barrier_eV": {"r²SCAN+rVV10": 0.6, "rev-vdW-DF2": 0.64, "optB88-vdW": 0.67, "spread": "0.07 eV (12%)"}, "top_eV": {"r²SCAN+rVV10": -1.75, "rev-vdW-DF2": -1.13, "optB88-vdW": -1.14, "spread": "0.62 eV (35%)"}, "vibrations": "calculated", "log10_prefactor_per_second_at_250_C": 12.4, "notes_on_the_results": {"doubts": ["By r²SCAN+rVV10 at 250 °C its product mostly falls back, so its rate rests on the assumed further step, and would be higher if that is quicker, as when its parts move apart on the metal or one of them desorbs."]}}, "log10_rate_of_the_fastest_reaction_per_site_per_second": {"r²SCAN+rVV10": [0.0, -0.1, -0.1], "rev-vdW-DF2": [-2.0, -1.7, -1.5], "optB88-vdW": [-2.7, -2.2, -2.0], "spread": [2.7, 2.1, 1.9]}, "notes_on_the_results": {"doubts": ["The single point of the bound molecule has a force of 0.14 eV/Å, where the run that made its structure had 0.01. That run had no spin, and the single point has moments."]}}, "SiO₂": {"cell": "1.45 nm², 101 atoms before the gas, 1×1 k-points and 540 eV", "whole_molecule": {"held_by": "no bond or hydrogen bond, going by distances", "shortest_distances_Å": {"its Ru to the face's O": 3.24}, "bader_charge_of_the_bound_molecule_e": -0.02, "binding_energy_eV": {"r²SCAN+rVV10": -0.64, "rev-vdW-DF2": -0.49, "optB88-vdW": -0.7, "HSE06-D3(BJ)": -0.7, "ωB97M-V": -0.62, "spread": "0.21 eV (33%)"}, "vibrations": "calculated", "desorption": {"log10_prefactor_per_second_at_250_C": 15.2, "log10_rate_constant_per_second": {"r²SCAN+rVV10": [8.9, 10.1, 10.9], "rev-vdW-DF2": [10.6, 11.5, 12.1], "optB88-vdW": [8.2, 9.5, 10.4], "HSE06-D3(BJ)": [8.2, 9.6, 10.5], "ωB97M-V": [9.1, 10.3, 11.1], "spread": [2.4, 2.0, 1.7]}}}, "fastest_reaction_by_r²SCAN+rVV10_at_250_C": {"equation": "O–H* + RuO₄ → O–RuO₃(OH)*", "doubts": ["Some of these results are doubtful; see the notes after them."], "sort": "addition of the face's O–H to its oxo ligand", "lengths_at_its_top_Å": {"O–H, parting": 1.39, "H–O, forming": 1.07, "Ru–O, forming": 2.22}, "bader_charge_of_the_gas's_atoms_at_its_end_e": -0.1, "barrier_eV": {"r²SCAN+rVV10": 1.28, "rev-vdW-DF2": 1.2, "optB88-vdW": 1.24, "HSE06-D3(BJ)": 1.5, "ωB97M-V": 1.59, "spread": "0.39 eV (30%)"}, "top_eV": {"r²SCAN+rVV10": 0.64, "rev-vdW-DF2": 0.71, "optB88-vdW": 0.53, "HSE06-D3(BJ)": 0.81, "ωB97M-V": 0.97, "spread": "0.44 eV (69%)"}, "vibrations": "calculated", "log10_prefactor_per_second_at_250_C": 11.0, "notes_on_the_results": {"doubts": ["By r²SCAN+rVV10 at 250 °C its product mostly falls back, so its rate rests on the assumed further step, and would be higher if that is quicker."]}}, "log10_rate_of_the_fastest_reaction_per_site_per_second": {"r²SCAN+rVV10": [-19.1, -17.8, -16.9], "rev-vdW-DF2": [-20.4, -18.8, -17.7], "optB88-vdW": [-17.9, -16.8, -16.0], "HSE06-D3(BJ)": [-20.7, -19.1, -17.9], "ωB97M-V": [-21.1, -19.4, -18.2], "spread": [3.2, 2.6, 2.2]}}}, "co_reactant_on_the_clean_surface": {"Pt(111)": {"cell": "1.07 nm², 64 atoms before the gas, 3×3 k-points and 570 eV", "doubts": ["Some of these results are doubtful; see the notes after them."], "whole_molecule": {"held_by": "no bond or hydrogen bond, going by distances", "shortest_distances_Å": {"its H to the face's Pt": 2.55}, "bader_charge_of_the_bound_molecule_e": -0.01, "binding_energy_eV": {"r²SCAN+rVV10": -0.08, "rev-vdW-DF2": -0.05, "optB88-vdW": -0.07, "spread": "0.03 eV"}, "vibrations": "calculated", "desorption": {"log10_prefactor_per_second_at_250_C": 11.1, "log10_rate_constant_per_second": {"r²SCAN+rVV10": [11.1, 11.1, 11.1], "rev-vdW-DF2": [11.4, 11.4, 11.3], "optB88-vdW": [11.2, 11.2, 11.2], "spread": [0.3, 0.3, 0.2]}}}, "fastest_reaction_by_r²SCAN+rVV10_at_250_C": {"equation": "H₂ → H* + H* (one of its paths)", "doubts": ["Some of these results are doubtful; see the notes after them."], "sort": "a reaction in which its H–H bond parts", "bader_charge_of_the_gas's_atoms_at_its_end_e": -0.01, "reaction_energy_eV": {"r²SCAN+rVV10": -1.05, "rev-vdW-DF2": -0.78, "optB88-vdW": -0.69, "spread": "0.36 eV (34%)"}, "vibrations": "calculated", "notes_on_the_results": {"doubts": ["No barrier was found on the path to its product. By r²SCAN+rVV10 at 250 °C its H could return within a second, so its rate holds only if that H is carried off."]}}, "log10_rate_of_the_fastest_reaction_per_site_per_second": {"r²SCAN+rVV10": [6.3, 6.2, 6.2], "rev-vdW-DF2": [6.3, 6.2, 6.2], "optB88-vdW": [6.3, 6.2, 6.2], "spread": [0.0, 0.0, 0.0]}, "other_reactions": [{"equation": "H₂ → H* + H* (one of its paths)", "doubts": ["Some of these results are doubtful; see the notes after them."], "r²SCAN+rVV10": {"top_eV": -0.06, "reaction_energy_eV": -1.05}, "notes_on_the_results": {"doubts": ["Its saddle is very loose, or another motion's."]}}], "notes_on_the_results": {"doubts": ["The program warned of the electronic state or energy of the bound molecule (unconfirmed nonmagnetic state)."]}}}, "comparison": {"about": "These are calculated steps on ideal slabs, and no forecast of whether or where a film grows, even where the methods agree. A rule that we built on such steps called 22 of 50 published cases of selective deposition rightly (44%), where always saying “no selectivity” gets 25. What follows comes from the same states as the rates above. The precursor's uptake is how often an empty site gains it for at least a second. Where the bound molecule stays that long, every collision is assumed to count, less any that a calculated saddle before that state turns back. Otherwise it's the collisions times the chance of its likeliest reaction that leaves its central atom there. It has a range where a product can fall back or carry that atom off, or where the whole molecule, if it ignored its neighbours, would fill most sites but leaves within a second, as the further step that uses that state up takes a second or no time. Where r²SCAN+rVV10 has a by-product leave within that second, its calculated exit is the further step, and gives no range.", "log10_of_the_precursor's_uptake_on_Pt(111)_over_that_on_SiO₂": {"r²SCAN+rVV10": ["11.3 to 23.4", "10.0 to 22.0", "9.1 to 21.1"], "rev-vdW-DF2": ["12.2 to 24.7", "8.8 to 23.1", "5.4 to 21.9"], "optB88-vdW": ["10.1 to 22.2", "9.0 to 21.1", "4.0 to 20.3"], "spread": [2.5, 2.0, 5.1]}, "at_250_C": "By r²SCAN+rVV10, on Pt(111) the precursor binds by 2.4 eV and stays, and is assumed to be taken up at every collision, which is an upper limit, as any barrier on its way in is left out. On SiO₂ the precursor is taken up by reacting (O–H* + RuO₄ → O–RuO₃(OH)*), at under 10^-10 s⁻¹, or at about 10^-6 s⁻¹ if that product, which can fall back, is used up at once. Its calculated uptake is at least tenfold faster on Pt(111) by all 3 methods."}, "run_times": {"about": "Measured hours of all the calculations that this pair draws on, most of which other records share. A card is a GPU.", "programs": ["dft", "dft", "PET-MAD-S 1.6.0", "simple-dftd3 1.7"], "r²SCAN+rVV10": {"core_hours": 325.5}, "rev-vdW-DF2": {"core_hours": 34.04}, "optB88-vdW": {"core_hours": 46.41}, "HSE06-D3(BJ)": {"core_hours": 0.04, "card_hours": 0.03}, "ωB97M-V": {"core_hours": 0.08, "card_hours": 0.05}, "searches, and other runs": {"core_hours": 74.12, "card_hours": 0.04}}}